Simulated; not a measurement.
{"formula": "YAsS3", "space_group": "Ama2", "property": "Pockels effect", "method": {"name": "r²SCAN perturbation theory for χ⁽²⁾, the Raman tensors and the Born charges, and r²SCAN+rVV10 finite displacements for the vibrations at Γ, in a clamped cell at 0 K and at low optical frequency", "program": "The DFT code, with our own scripts for combining those by Veithen, Gonze and Ghosez's formula", "known_error": "In our tests on ten bulk crystals with gaps over 1.5 eV in r²SCAN, a main entry was typically 16% from the measured one and 0.6 to 1.3 times it, but three or four times off against films of AlN and GaN, and other entries were rougher."}, "notes": ["r is in Voigt's notation, with x, y and z along a, b and c. Symmetry gives the entries that aren't listed, and all change sign in the inverted crystal.", "Each largest value is over all polarisations of the light and directions of the field. The field's sense, which isn't given, is the one that makes r positive, and its parts' signs follow that.", "A field E changes the refractive index n by −n³rE/2.", "A direction in square brackets is a lattice vector's.", "The remaining notes are on the crystal's structure and ground state.", "The gap in r²SCAN+rVV10 is typically 20 to 30% too narrow, by our tests."], "structure": {"cell": {"a": 10.147, "b": 7.558, "c": 7.006}, "sites": [["Y", "4a", 0, 0, 0], ["As", "4b", 0.25, 0.1793, 0.3726], ["S", "4b", 0.25, 0.3858, 0.6089], ["S", "8c", 0.0794, 0.2913, 0.2028]], "relaxed_in": "r²SCAN+rVV10", "starting_structure": "a calculated one from the Alexandria database"}, "values": {"largest_r_pm_per_V": 9.9, "largest_n3r_pm_per_V": 142, "largest_n3r_over_the_permittivity_along_the_field_pm_per_V": 15.1, "of_the_largest_r": {"light_polarised": "along [011]", "field": "at θ = 46° from z and φ = 90° from x", "electrons_part_pm_per_V": 1.6, "ions_part_pm_per_V": 8.3, "clamped_permittivity_along_the_field": 9.58, "vibrations_that_give_most": [{"frequency_cm-1": 285, "part_pm_per_V": 3.22, "kinetic_energy": "73% on S, 15% on As and 13% on Y"}, {"frequency_cm-1": 313, "part_pm_per_V": 2.82, "kinetic_energy": "83% on S and 17% on As"}, {"frequency_cm-1": 287, "part_pm_per_V": 2.73, "kinetic_energy": "73% on S, 14% on Y and 12% on As"}]}, "of_the_largest_n3r_over_the_permittivity": {"light_polarised": "along [011]", "field": "at θ = 37° from z and φ = 90° from x", "refractive_index": 2.433, "r_pm_per_V": 9.78, "electrons_part_pm_per_V": 1.58, "ions_part_pm_per_V": 8.19, "clamped_permittivity_along_the_field": 9.35, "vibrations_that_give_most": [{"frequency_cm-1": 313, "part_pm_per_V": 3.23, "kinetic_energy": "83% on S and 17% on As"}, {"frequency_cm-1": 287, "part_pm_per_V": 3.13, "kinetic_energy": "73% on S, 14% on Y and 12% on As"}]}, "r_pm_per_V": {"r42": 7.14, "r23": 7.02, "r33": 6.71, "r51": 0.59, "r13": 0.49}, "electrons_parts_pm_per_V": {"r42": 1.11, "r23": 1.09, "r33": 1.22, "r51": 0.75, "r13": 0.78}, "ions_parts_pm_per_V": {"r42": 6.02, "r23": 5.93, "r33": 5.49, "r51": -0.15, "r13": -0.29}, "refractive_indices_for_light_polarised": {"along a": 2.369, "along b": 2.444, "along c": 2.419}}, "ground_state": {"method": "r²SCAN+rVV10", "program": "dft", "energy_above_hull_meV_per_atom": 82, "magnetic_order": "none"}, "notes_on_the_results": {"notes": ["The electrons' response keeps r²SCAN's own gap, which is about 2.5 eV on its k-mesh, though a mesh can miss the band edges. The cell is clamped, as above its acoustic resonances, so the part that a piezoelectric strain adds is left out.", "The product n³r is largest for about the same light and field as r."]}, "run_times": {"this_property": ["r²SCAN DFPT Raman tensors and χ⁽²⁾ with their ground state (10 atoms, 75 k-points, 500-point k-mesh for the density and further k-points of its own for the field's response): 4.0 min on 16 vCPUs (AMD EPYC).", "r²SCAN+rVV10 finite-difference Γ-point phonons with their ground state (10 atoms, 72 k-points): 60 s on 16 vCPUs (AMD EPYC).", "r²SCAN DFPT permittivity and Born charges with their ground state (10 atoms, 72 k-points, further k-points of its own for the field's response): 30 s on 16 vCPUs (AMD EPYC).", "Together these used 88 vCPU-minutes."]}}